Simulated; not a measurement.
{"formula": "HgZnTe2", "space_group": "Cm", "property": "piezoelectric response", "method": {"name": "r²SCAN+rVV10, from the Berry phases and stresses of strained cells, the Born charges and the vibrations at Γ, at 0 K, with the response to a field in r²SCAN", "program": "dft", "known_error": "In our tests of r²SCAN on three crystals like wurtzite, d₃₃ was 2 to 20% from the measured one, and a soft crystal's coefficients, or those whose electrons' and atoms' parts largely cancel, can be much further off."}, "notes": ["The coefficients are the independent ones of one domain, in Voigt's notation, with x along a and y in the plane of a and b. e is for a held strain, and d for a free crystal. Both change sign in the inverted crystal.", "The remaining notes are on the crystal's structure and ground state.", "The ground state's two gaps alone don't show whether spin–orbit coupling has inverted the bands.", "Without spin–orbit coupling, a narrow gap in r²SCAN+rVV10 of a compound of Sb, Te, Hg or Tl can be too wide as well as too narrow.", "With spin–orbit coupling a gap in r²SCAN+rVV10 is usually too narrow, unless the bands are inverted, so it needn't be nearer the real one than the gap without."], "caution": "Some of these results are doubtful; see the notes after them.", "structure": {"cell": {"a": 14.747, "b": 4.436, "c": 7.739, "beta": 99.67}, "sites": [["Hg", "2a", 0, 0, 0], ["Hg", "2a", 0.2449, 0, 0.7335], ["Zn", "2a", 0.4938, 0, 0.4837], ["Zn", "2a", 0.7486, 0, 0.2426], ["Te", "2a", 0.194, 0, 0.0683], ["Te", "2a", 0.4384, 0, 0.7892], ["Te", "2a", 0.6747, 0, 0.5302], ["Te", "2a", 0.9301, 0, 0.3169]], "relaxed_in": "r²SCAN+rVV10", "starting_structure": "a calculated one from the Alexandria database"}, "values": {"largest_longitudinal_e_C_per_m2": 0.09, "largest_longitudinal_d_pC_per_N": 1.9, "largest_shear_d_pC_per_N": 3.2, "size_of_hydrostatic_d_pC_per_N": 0.3, "largest_longitudinal_g_mV_m_per_N": 14.2, "largest_thickness_coupling_k2_percent": 0.1, "largest_shear_thickness_coupling_k2_percent": 0.2, "largest_clamped_film_e31f_C_per_m2": 0.1, "largest_harvesting_figure_GPa": 0.08, "e_C_per_m2": {"e11": 0.07, "e12": -0.05, "e13": -0.03, "e15": 0.04, "e24": -0.03, "e26": -0.02, "e31": 0.01, "e32": -0.08, "e33": 0.04, "e35": -0.06}, "d_pC_per_N": {"d11": 1.4, "d12": -1.1, "d13": -0.3, "d15": 2.0, "d24": -1.1, "d26": -0.8, "d31": 0.2, "d32": -1.5, "d33": 1.1, "d35": -2.2}, "elastic_constants_GPa": {"C11": 81.3, "C12": 28.0, "C13": 33.9, "C22": 75.0, "C23": 38.0, "C33": 72.5, "C44": 22.9, "C55": 19.1, "C66": 13.6, "C15": 2.2, "C25": 5.4, "C35": -8.0, "C46": 5.7}}, "ground_state": {"method": "r²SCAN+rVV10", "program": "dft", "energy_above_hull_meV_per_atom": 8, "magnetic_order": "none"}, "notes_on_the_results": {"notes": ["The longitudinal e is largest in size along (x, y, z) = (−0.48, 0.00, 0.88), at +0.09 C/m². Of that, −0.88 comes from the electrons with the atoms held, and +0.97 from the atoms' shifts.", "A plate's most nearly longitudinal thickness vibration has a coupling k² of up to 0.1%, with the plate's normal along (x, y, z) = (−0.47, 0.00, 0.88). Along it, the static permittivity with the cell held is 15.3, and the stiffness against stretching is 82 GPa. A shear thickness vibration's k² is up to 0.2%, with the normal along (x, y, z) = (−0.90, 0.00, 0.43). Its motion is along (x, y, z) = (0.43, 0.00, 0.90), with an e of 0.08 C/m² in size and a stiffness at zero field of 25.5 GPa. The static permittivity along that normal is 15.6.", "In a film that its substrate holds in the plane, the transverse coefficient e₃₁,f, which is the charge on its faces for a stretch in the plane, is up to 0.10 C/m² in size, with the film's normal along (x, y, z) = (−0.48, 0.00, 0.88). With that normal, e₃₁,f is −0.10 C/m² for a stretch along (x, y, z) = (0.88, 0.00, 0.48), against −0.08 for one across that. Of the −0.10, +0.78 comes from the electrons with the atoms held, and −0.88 from the atoms' shifts. The harvesting figure e₃₁,f²/ε is up to 0.08 GPa, with the normal along (x, y, z) = (−0.48, 0.00, 0.88), where the film's relative permittivity is 15.3.", "In size, the largest longitudinal d is 1.9 pC/N, along (x, y, z) = (−0.48, 0.00, 0.87). The largest voltage coefficient g of a plate with electrodes on its faces, which is d over the free crystal's permittivity, both along its normal, is 14.2 mV m/N, along (x, y, z) = (−0.48, 0.00, 0.88). The largest shear coefficient of any cut is 3.2 pC/N in size, with the field along (x, y, z) = (−0.93, 0.00, 0.37), and the shear in a plane that contains the field. The hydrostatic coefficient, which is the polarisation that an equal pressure on all sides gives, is 0.3 pC/N in size.", "No total e here reaches 0.1 C/m², and two programs' values can differ by 0.02 C/m², so e and the figures that follow from it are rough.", "A run warned that its k-mesh is coarse for the Berry phase, since the states at two neighbouring points overlap by only 0.74. So e and the figures that follow from it may be off, by an amount that we haven't tested.", "The lowest vibration at Γ, at 18 cm⁻¹, is too near zero to tell whether the crystal would distort.", "Spin–orbit coupling may invert the bands, and these values, which leave it out, could then be far off."]}, "run_times": {"this_property": ["r²SCAN+rVV10 finite-difference Γ-point phonons with their ground state (8 atoms, 160 k-points): 2.0 min on 16 vCPUs (AMD EPYC).", "r²SCAN DFPT permittivity and Born charges with their ground state (8 atoms, 160 k-points, further k-points of its own for the field's response): 2.3 min on 16 vCPUs (AMD EPYC).", "r²SCAN+rVV10 single point with Berry-phase polarisation, 9 runs (8 atoms, 600 k-points): 17 to 44 s each on 16 vCPUs (AMD EPYC), summing to 4.0 min.", "Together these used 2.2 vCPU-hours."]}}